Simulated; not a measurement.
{"series": "Au adatoms at steps of Mg", "what_changes": "the step", "about": "These values are gathered from the members' own records, and the series may have further members that aren't given here. A pair of members is compared in the methods that have both. The methods disagree on it if two put it in opposite orders, each by more than any stated margin, and it's otherwise too close to tell if one is within that margin. Signs are counted likewise. A percentage is null where the mean size is within the margin. Agreement between methods doesn't show that they're right.", "quantities": [{"quantity": "barrier for hopping along the step's foot, in eV", "methods_and_checks": ["Plane-wave PAW in the DFT code. Sites and paths were searched on a learned potential that was corrected to each member's first method, and were converged in every semilocal one, while any hybrid's values are single points. The steps lie only four to six rows apart, and wider terraces weren't tried. That, the slab's thinness and its k-mesh can each move a small value by a large part of itself. A barrier for hopping is the highest saddle on the lowest route that was found from the adatom's lowest site to a copy of it, less that site's energy. Against 5 measured barriers along steps, r²SCAN+rVV10's median error is 35% (0.27 eV), and against 10 measured Ehrlich–Schwoebel barriers it is 0.15 eV (120% of their mean size), with 0.68 eV the worst. PBEsol's are 39% and 136%, and RPBE's 30% and 98%. Always guessing the median measured value would err by 18% and 0.05 eV (44%), so both miss our marks. It was noticed afterwards that one measured descent probably counts from a trap at the step's brink. Counted so, r²SCAN+rVV10's median error falls to 0.10 eV (85%), which still misses. Real steps have kinks, at which descent can be easier."], "members": [{"member": "a B step (with a triangular microfacet) of Mg(0001)", "note": "Its own record lists a doubt, and the adatom is only metastable on the surface.", "r²SCAN+rVV10": 0.335, "PBEsol": 0.337, "RPBE": 0.287}, {"member": "an A step (with a square microfacet) of Mg(0001)", "note": "Its own record lists a doubt, and the adatom is only metastable on the surface.", "r²SCAN+rVV10": 0.582, "PBEsol": 0.553, "RPBE": 0.45}], "agreement": {"margin": 0.02, "all methods": {"on_each_member's_sign": {"agree": 2, "disagree": 0}, "on_each_pair's_order": {"agree": 1, "disagree": 0}}, "PBEsol against r²SCAN+rVV10": {"on_each_member's_sign": {"agree": 2, "disagree": 0}, "on_each_pair's_order": {"agree": 1, "disagree": 0}, "mean_difference": -0.0135, "mean_absolute_difference_as_percent_of_the_mean_size": 3.4, "mean_absolute_difference_in_changes_between_members_as_percent_of_their_mean_size": 12.6}, "RPBE against r²SCAN+rVV10": {"on_each_member's_sign": {"agree": 2, "disagree": 0}, "on_each_pair's_order": {"agree": 1, "disagree": 0}, "mean_difference": -0.09, "mean_absolute_difference_as_percent_of_the_mean_size": 19.6, "mean_absolute_difference_in_changes_between_members_as_percent_of_their_mean_size": 34.0}}}, {"quantity": "Ehrlich–Schwoebel barrier, by a hop, in eV", "methods_and_checks": ["Plane-wave PAW in the DFT code. Sites and paths were searched on a learned potential that was corrected to each member's first method, and were converged in every semilocal one, while any hybrid's values are single points. The steps lie only four to six rows apart, and wider terraces weren't tried. That, the slab's thinness and its k-mesh can each move a small value by a large part of itself. An Ehrlich–Schwoebel barrier is the descent's saddle less that of the terrace's hop. Against 5 measured barriers along steps, r²SCAN+rVV10's median error is 35% (0.27 eV), and against 10 measured Ehrlich–Schwoebel barriers it is 0.15 eV (120% of their mean size), with 0.68 eV the worst. PBEsol's are 39% and 136%, and RPBE's 30% and 98%. Always guessing the median measured value would err by 18% and 0.05 eV (44%), so both miss our marks. It was noticed afterwards that one measured descent probably counts from a trap at the step's brink. Counted so, r²SCAN+rVV10's median error falls to 0.10 eV (85%), which still misses. Real steps have kinks, at which descent can be easier."], "members": [{"member": "a B step (with a triangular microfacet) of Mg(0001)", "note": "Its own record lists a doubt, and the adatom is only metastable on the surface.", "r²SCAN+rVV10": 0.218, "PBEsol": 0.254, "RPBE": 0.039}, {"member": "an A step (with a square microfacet) of Mg(0001)", "note": "Its own record lists a doubt, and the adatom is only metastable on the surface.", "r²SCAN+rVV10": 0.195, "PBEsol": 0.236, "RPBE": 0.02}], "agreement": {"margin": 0.02, "all methods": {"on_each_member's_sign": {"agree": 1, "disagree": 0, "too_close_to_tell": 1}, "on_each_pair's_order": {"agree": 0, "disagree": 0, "too_close_to_tell": 1}}, "PBEsol against r²SCAN+rVV10": {"on_each_member's_sign": {"agree": 2, "disagree": 0}, "on_each_pair's_order": {"agree": 0, "disagree": 0, "too_close_to_tell": 1}, "mean_difference": 0.0385, "mean_absolute_difference_as_percent_of_the_mean_size": 18.6, "mean_absolute_difference_in_changes_between_members_as_percent_of_their_mean_size": 21.7}, "RPBE against r²SCAN+rVV10": {"on_each_member's_sign": {"agree": 1, "disagree": 0, "too_close_to_tell": 1}, "on_each_pair's_order": {"agree": 0, "disagree": 0, "too_close_to_tell": 1}, "mean_difference": -0.177, "mean_absolute_difference_as_percent_of_the_mean_size": 85.7, "mean_absolute_difference_in_changes_between_members_as_percent_of_their_mean_size": 17.4}}}, {"quantity": "Ehrlich–Schwoebel barrier, by exchange, in eV", "methods_and_checks": ["Plane-wave PAW in the DFT code. Sites and paths were searched on a learned potential that was corrected to each member's first method, and were converged in every semilocal one, while any hybrid's values are single points. The steps lie only four to six rows apart, and wider terraces weren't tried. That, the slab's thinness and its k-mesh can each move a small value by a large part of itself. An Ehrlich–Schwoebel barrier is the descent's saddle less that of the terrace's hop. Against 5 measured barriers along steps, r²SCAN+rVV10's median error is 35% (0.27 eV), and against 10 measured Ehrlich–Schwoebel barriers it is 0.15 eV (120% of their mean size), with 0.68 eV the worst. PBEsol's are 39% and 136%, and RPBE's 30% and 98%. Always guessing the median measured value would err by 18% and 0.05 eV (44%), so both miss our marks. It was noticed afterwards that one measured descent probably counts from a trap at the step's brink. Counted so, r²SCAN+rVV10's median error falls to 0.10 eV (85%), which still misses. Real steps have kinks, at which descent can be easier."], "members": [{"member": "a B step (with a triangular microfacet) of Mg(0001)", "note": "Its own record lists a doubt, and the adatom is only metastable on the surface.", "r²SCAN+rVV10": -0.135, "PBEsol": -0.122, "RPBE": -0.122}, {"member": "an A step (with a square microfacet) of Mg(0001)", "note": "Its own record lists a doubt, and the adatom is only metastable on the surface.", "r²SCAN+rVV10": -0.119, "PBEsol": -0.105, "RPBE": -0.122}], "agreement": {"margin": 0.02, "all methods": {"on_each_member's_sign": {"agree": 2, "disagree": 0}, "on_each_pair's_order": {"agree": 0, "disagree": 0, "too_close_to_tell": 1}}, "PBEsol against r²SCAN+rVV10": {"on_each_member's_sign": {"agree": 2, "disagree": 0}, "on_each_pair's_order": {"agree": 0, "disagree": 0, "too_close_to_tell": 1}, "mean_difference": 0.0135, "mean_absolute_difference_as_percent_of_the_mean_size": 10.6, "mean_absolute_difference_in_changes_between_members_as_percent_of_their_mean_size": null}, "RPBE against r²SCAN+rVV10": {"on_each_member's_sign": {"agree": 2, "disagree": 0}, "on_each_pair's_order": {"agree": 0, "disagree": 0, "too_close_to_tell": 1}, "mean_difference": 0.005, "mean_absolute_difference_as_percent_of_the_mean_size": 6.3, "mean_absolute_difference_in_changes_between_members_as_percent_of_their_mean_size": null}}}, {"quantity": "energy at the step's foot, from the terrace, in eV", "methods_and_checks": ["Plane-wave PAW in the DFT code. Sites and paths were searched on a learned potential that was corrected to each member's first method, and were converged in every semilocal one, while any hybrid's values are single points. The steps lie only four to six rows apart, and wider terraces weren't tried. That, the slab's thinness and its k-mesh can each move a small value by a large part of itself. It is negative where the step's foot binds the adatom more strongly than the terrace does. It wasn't checked against measurements."], "members": [{"member": "a B step (with a triangular microfacet) of Mg(0001)", "note": "Its own record lists a doubt, and the adatom is only metastable on the surface.", "r²SCAN+rVV10": -0.835, "PBEsol": -0.85, "RPBE": -0.61}, {"member": "an A step (with a square microfacet) of Mg(0001)", "note": "Its own record lists a doubt, and the adatom is only metastable on the surface.", "r²SCAN+rVV10": -0.93, "PBEsol": -0.924, "RPBE": -0.688}], "agreement": {"margin": 0.02, "all methods": {"on_each_member's_sign": {"agree": 2, "disagree": 0}, "on_each_pair's_order": {"agree": 1, "disagree": 0}}, "PBEsol against r²SCAN+rVV10": {"on_each_member's_sign": {"agree": 2, "disagree": 0}, "on_each_pair's_order": {"agree": 1, "disagree": 0}, "mean_difference": -0.0045, "mean_absolute_difference_as_percent_of_the_mean_size": 1.2, "mean_absolute_difference_in_changes_between_members_as_percent_of_their_mean_size": 22.1}, "RPBE against r²SCAN+rVV10": {"on_each_member's_sign": {"agree": 2, "disagree": 0}, "on_each_pair's_order": {"agree": 1, "disagree": 0}, "mean_difference": 0.234, "mean_absolute_difference_as_percent_of_the_mean_size": 26.5, "mean_absolute_difference_in_changes_between_members_as_percent_of_their_mean_size": 17.9}}}, {"quantity": "adsorption energy at the step's foot, in eV", "methods_and_checks": ["Plane-wave PAW in the DFT code. Sites and paths were searched on a learned potential that was corrected to each member's first method, and were converged in every semilocal one, while any hybrid's values are single points. The steps lie only four to six rows apart, and wider terraces weren't tried. That, the slab's thinness and its k-mesh can each move a small value by a large part of itself. An adsorption energy is from the clean slab and the free atom, and is negative where the atom binds. Against 26 measured adsorption energies of metal atoms, nearly all on metals, r²SCAN+rVV10's median error is 26% (0.53 eV; always guessing the measured median gives 15%), and it binds too strongly in 21. That misses our mark of 10%."], "members": [{"member": "a B step (with a triangular microfacet) of Mg(0001)", "note": "Its own record lists a doubt, and the adatom is only metastable on the surface.", "r²SCAN+rVV10": -4.477, "PBEsol": -4.491, "RPBE": -3.51}, {"member": "an A step (with a square microfacet) of Mg(0001)", "note": "Its own record lists a doubt, and the adatom is only metastable on the surface.", "r²SCAN+rVV10": -4.549, "PBEsol": -4.553, "RPBE": -3.569}], "agreement": {"margin": 0.02, "all methods": {"on_each_member's_sign": {"agree": 2, "disagree": 0}, "on_each_pair's_order": {"agree": 1, "disagree": 0}}, "PBEsol against r²SCAN+rVV10": {"on_each_member's_sign": {"agree": 2, "disagree": 0}, "on_each_pair's_order": {"agree": 1, "disagree": 0}, "mean_difference": -0.009, "mean_absolute_difference_as_percent_of_the_mean_size": 0.2, "mean_absolute_difference_in_changes_between_members_as_percent_of_their_mean_size": 13.9}, "RPBE against r²SCAN+rVV10": {"on_each_member's_sign": {"agree": 2, "disagree": 0}, "on_each_pair's_order": {"agree": 1, "disagree": 0}, "mean_difference": 0.974, "mean_absolute_difference_as_percent_of_the_mean_size": 21.6, "mean_absolute_difference_in_changes_between_members_as_percent_of_their_mean_size": 18.1}}}]}